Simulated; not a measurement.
{"formula": "CeGdSi2Br2", "space_group": "P3m1", "property": "magnetic ground state among collinear orders", "method": {"name": "r²SCAN+rVV10", "program": "dft", "known_error": "On compounds of Ce, Yb and the actinides in our tests, it told rightly whether a magnet has a net moment or is an antiferromagnet in 29 of 41, and gave moments to 30 of 43 that have no magnetic order."}, "notes": ["The moments are spins alone, and a site's is that within a sphere whose radius is about 0.4 of its atom's shortest bond.", "r²SCAN leaves the 4f electron of trivalent Ce at the Fermi level, which can make an insulator a metal. A partly filled 4f shell has several states in r²SCAN, and a calculation can end in one that is up to 0.1 eV per atom above the lowest.", "Without a U, r²SCAN+rVV10 can turn an insulating oxide or halide with moments into a metal.", "r²SCAN+rVV10 can give a metal moments that are too large, or that the real one lacks, and can choose the wrong order.", "The moment on Ce is the spin alone, without the orbital moment, which opposes the spin and is usually larger."], "caution": "Some of these results are doubtful; see the notes after them.", "values": {"magnetic_order": "ferrimagnetic", "kind_of_order_is_decided_in_this_method": true, "net_moment_μB_per_formula_unit": 5.96, "magnetisation_T": 0.45, "site_moments_μB": {"Ce": -0.99, "Gd": 7.04}, "spin_polarisation_at_fermi_level_percent": -17, "list_of_orders_from_another_structure_or_filling": [{"order": "spins opposed in all of the Ce–Gd pairs at 3.96 Å, 2/3 of the Ce–Ce pairs at 4.05 Å and all of the Ce–Gd pairs at 6.84 Å", "energy_meV_per_magnetic_atom": -59}, {"order": "spins opposed in all of the Ce–Gd pairs at 3.96 Å, 2/3 of the Ce–Ce pairs at 4.05 Å and none of the Ce–Gd pairs at 6.84 Å", "energy_meV_per_magnetic_atom": -57}, {"order": "spins opposed in none of the Ce–Gd pairs at 3.96 Å, 2/3 of the Ce–Ce pairs at 4.05 Å and all of the Ce–Gd pairs at 6.84 Å", "energy_meV_per_magnetic_atom": -54}, {"order": "the ground state's order (spins opposed in all of the Ce–Gd pairs at 3.96 Å, none of the Ce–Ce pairs at 4.05 Å and all of the Ce–Gd pairs at 6.84 Å)", "energy_meV_per_magnetic_atom": -3.6}, {"order": "parallel spins", "energy_meV_per_magnetic_atom": 0}]}, "structure": {"cell": {"a": 4.062, "c": 10.786}, "sites": [["Ce", "1a", 0, 0, 0], ["Gd", "1a", 0, 0, 0.3676], ["Si", "1b", "1/3", "2/3", 0.1797], ["Si", "1c", "2/3", "1/3", 0.1966], ["Br", "1b", "1/3", "2/3", 0.5362], ["Br", "1c", "2/3", "1/3", 0.8216]], "relaxed_in": "r²SCAN+rVV10", "starting_structure": "a calculated one from the Open Quantum Materials Database"}, "ground_state": {"method": "r²SCAN+rVV10", "program": "dft", "energy_above_hull_meV_per_atom": 12}, "notes_on_the_results": {"notes": ["By their coarse meshes of k-points, the list's energies can be several meV off.", "The polarisation is averaged over about 0.1 eV, and is negative since it favours the minority spin.", "Spins are opposed in all of the Ce–Gd pairs at 3.96 Å and in none of the Ce–Ce pairs at 4.06 Å.", "This is the lowest state found from nine collinear starts. The list's distances and energies, per Ce or Gd atom, are from rougher runs with fewer k-points, on the structure to which parallel spins first relaxed. With the full k-points, this state lies 8.6 meV per Ce or Gd atom below parallel spins. The order that is lowest in the list ends 4.3 meV per Ce or Gd atom above this one. The list leaves out further states, from −54 up.", "Parallel spins gain 50 meV per Ce or Gd atom by a distortion that changes the crystal's symmetry, to which an opposed order led, and the comparison allows for that. Much of that gain may come from another filling of the f orbitals, and not from the atoms' moves.", "A distortion to a lower symmetry strains the crystal by up to 0.2%, which is averaged out in the structure that is given.", "The list is from before parallel spins gained 50 meV per Ce or Gd atom, so its differences hold much of that gain, and aren't couplings of the spins."]}}